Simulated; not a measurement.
{"formula": "NiRu2Ir2", "space_group": "C2/c", "property": "Bader charges", "method": {"name": "r²SCAN, with Bader's analysis of the density", "program": "our DFT code", "known_error": "In our tests on over 100 crystals, our DFT code's and VASP's mean charges of an element differed by 0.01 e in the median, and by about 0.3 e at most, in perchlorates, where our DFT code's match a calculation with all the electrons."}, "notes": ["A Bader charge is not an oxidation state: in a salt it's usually smaller, and in an alloy it also counts how the atoms share the space.", "Our own script averages the atoms' charges, and gives any maximum of the density on a bond between two like atoms of a non-metal or metalloid to those atoms.", "Electrons between the atoms, as in an electride, count as an atom's unless the density has a maximum there.", "The values leave out spin–orbit coupling."], "caution": "The crystal's structure or ground state is in some doubt; see the notes after the results.", "values": {"mean_charges_e": {"Ni": 0.21, "Ru": 0.19, "Ir": -0.3}, "mean_basin_volumes_Å3": {"Ni": 9.9, "Ru": 13.1, "Ir": 15.2}}, "structure": {"cell": {"a": 9.012, "b": 4.641, "c": 6.806, "beta": 111.11}, "sites": [["Ni", "4e", 0, 0.1659, 0.25], ["Ru", "8f", 0.1021, 0.3325, 0.9494], ["Ir", "8f", 0.1961, 0.165, 0.6449]], "relaxed_in": "r²SCAN", "starting_structure": "a calculated one from the Alexandria database"}, "ground_state": {"method": "r²SCAN", "program": "our DFT code", "energy_above_hull_meV_per_atom": 62, "magnetic_order": "ferromagnetic"}, "notes_on_the_results": {"notes": ["The remaining notes are on the crystal's structure and ground state.", "DFT often gives a metal weak moments that the real one lacks, so this one's may not be real."]}, "run_times": {"this_property": ["Our DFT code, r²SCAN single point with Bader charges (10 atoms, 720 k-points, spin-polarised): 46 s on 16 vCPUs (AMD EPYC)."]}}